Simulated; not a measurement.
{"material": "amorphous Ge₆Te₇₇S₁₇", "nominal_atomic_percent": {"Ge": 6.0, "S": 17.0, "Te": 77.0}, "how_its_cells_were_made": "A learned potential (a NEP) cooled 6 melts of about 100 atoms (starting temperature 1200 K) at 0.7 K/ps, under 0.3 GPa, and another, PET-MAD, annealed them. VASP, in r²SCAN+rVV10 without spin, then relaxed each glass's atoms and volume at 0 K. The melts were cooled under a load, which was chosen to bring six trial glasses near their measured densities. So fast a quench leaves more disorder than a real glass has, and the composition may really crystallise or unmix.", "caution": "Some of these results are doubtful; see the notes after them.", "cell": "Number 6 of 6. One cell's values scatter about the glass's.", "atoms_in_the_cell": {"Ge": 6, "S": 17, "Te": 77}, "structure": {"method": "A learned potential's quench, last relaxed in r²SCAN+rVV10 by our DFT code.", "cubic_cell_side_angstrom": 15.188, "positions_angstrom": {"Ge": [[0.28, 3.82, 9.83], [4.54, 13.58, 14.63], [1.96, 4.87, 11.98], [4.75, 4.23, 13.85], [7.9, 13.1, 13.73], [4.75, 1.27, 13.95]], "S": [[6.02, 11.98, 14.16], [9.41, 11.7, 12.86], [3.85, 14.78, 12.82], [6.27, 2.69, 13.17], [1.45, 5.75, 9.96], [10.78, 8.48, 0.16], [4.16, 5.31, 12.02], [7.45, 14.69, 12.24], [4.72, 8.98, 10.87], [2.92, 12.69, 0.55], [1.02, 5.75, 13.78], [11.12, 3.12, 14.14], [13.42, 4.44, 10.53], [1.29, 2.78, 11.54], [3.19, 2.76, 14.54], [5.42, 5.46, 0.36], [5.6, 0.12, 0.46]], "Te": [[8.75, 10.69, 1.69], [10.77, 0.33, 3.54], [9.76, 0.19, 11.52], [13.37, 8.39, 14.76], [12.8, 13.64, 6.29], [7.45, 12.37, 8.9], [13.96, 1.29, 1.56], [0.76, 8.1, 2.79], [7.2, 3.45, 9.4], [13.93, 10.38, 11.76], [7.73, 9.83, 7.14], [9.68, 6.39, 0.49], [3.91, 6.31, 4.07], [2.55, 4.53, 5.79], [13.31, 11.36, 14.71], [3.6, 13.37, 5.67], [12.79, 1.06, 10.67], [14.87, 2.06, 4.26], [3.3, 12.56, 9.32], [7.13, 8.67, 13.81], [10.49, 4.22, 12.04], [14.94, 13.93, 13.45], [7.85, 6.96, 6.32], [0.26, 12.68, 2.78], [13.22, 8.04, 2.38], [4.58, 9.59, 1.52], [0.44, 13.67, 5.97], [7.0, 8.7, 2.49], [1.21, 14.27, 8.72], [13.04, 8.19, 5.63], [10.22, 12.69, 9.27], [11.1, 13.58, 13.37], [8.48, 5.85, 13.18], [4.34, 8.64, 14.04], [12.83, 12.5, 2.1], [7.33, 12.81, 2.79], [2.75, 2.11, 4.24], [14.76, 10.3, 8.42], [3.21, 1.51, 8.28], [10.35, 8.9, 11.13], [8.48, 2.95, 6.94], [10.13, 6.2, 4.99], [9.68, 0.54, 7.76], [10.61, 6.69, 9.39], [14.33, 4.72, 3.69], [12.4, 1.39, 7.88], [15.18, 3.85, 15.05], [8.34, 3.04, 1.04], [6.49, 5.43, 4.08], [11.29, 4.21, 6.76], [13.05, 0.75, 13.86], [11.82, 11.16, 5.44], [9.39, 14.09, 0.46], [5.0, 9.36, 6.86], [9.76, 2.9, 3.39], [5.69, 3.49, 1.91], [8.87, 13.92, 4.79], [5.69, 1.54, 4.51], [7.4, 6.31, 10.17], [12.55, 4.73, 0.16], [7.43, 9.24, 11.04], [0.29, 2.59, 7.58], [1.18, 9.06, 15.16], [6.68, 14.64, 7.36], [1.37, 10.38, 12.58], [13.47, 13.29, 10.95], [5.31, 0.26, 9.61], [11.07, 10.31, 8.04], [4.82, 7.21, 9.25], [3.89, 10.81, 4.67], [2.06, 9.98, 9.42], [13.42, 6.7, 9.59], [4.33, 14.63, 3.28], [4.8, 3.98, 7.65], [0.4, 9.3, 5.69], [1.05, 14.76, 0.98], [13.99, 5.54, 6.41]]}}, "density": {"method": "The volume that VASP's r²SCAN+rVV10 gave after the learned potential's quench.", "known_error": "It was about 4% under the measured density in 32 chalcogenide glasses and films.", "g_per_cm3": 5.12}, "thermal_conductivity": {"method": "Calculated by the harmonic theory of Allen and Feldman, in r²SCAN+rVV10 without spin, by our plane-wave PAW DFT code. That relaxed the cell's atoms again at its volume, to 0.003 eV/Å, and found its force constants by perturbation theory, at 300 eV and Γ. They were interpolated to 4×4×4 wavevectors. The long-ranged forces of the Born charges are left out in this cell, where the filled and empty levels at that k-point, which may be a defect's, lie within 0.5 eV, and the levels there are smeared by 0.05 eV. A mode's diffusivity sums its couplings to the others by the heat flux, and we gave that sum's delta function a Gaussian's standard deviation of 0.29 meV, which is four spacings of the lower half of the modes. The modes have Bose–Einstein statistics, and the structure is frozen at every temperature. Anharmonicity, the long free paths of sound waves, any electrons' heat and a film's interfaces are left out.", "known_error": "It usually reads low, and it failed its check on changes. For about 35 chalcogenide glasses and films at room temperature, it gave a median of about 0.75 of the measured value, and 0.6 to 1.15 for eight in ten. Most bulk selenides read about 0.7, as did Ge₂Sb₂Te₅, the best-measured film, while one laboratory's films and two Te-rich glasses mostly read high. It followed the changes among bulk Ge–Ga–Se glasses, but among like tellurides it did worse than assuming none. Other temperatures are unchecked, and many such glasses soften or crystallise below 600 K.", "cautions": ["Some of these results are doubtful; see the notes after them."], "at_300_k_w_per_m_k": 0.142, "along_x_y_and_z_at_300_k_w_per_m_k": [0.137, 0.133, 0.155], "by_temperature_w_per_m_k": {"100 K": 0.134, "150 K": 0.139, "200 K": 0.14, "250 K": 0.141, "300 K": 0.142, "400 K": 0.142, "500 K": 0.142, "600 K": 0.143}, "notes_on_the_results": {"cautions": ["In this cell, some interpolated modes away from Γ are imaginary, and are left out."]}}, "notes_on_the_results": {"caution": ["Some or all of this glass's cells have partly unmixed, into domains about as wide as a cell. So the values can depend on the cell's size, and needn't be a uniform glass's. "]}, "run_times": ["r²SCAN+rVV10 relaxation, perturbation theory and Allen–Feldman sums in our DFT code (100 atoms): 2,642 s on 16 vCPUs (AMD EPYC)."]}